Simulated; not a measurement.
{"what": "the W 4f, Al 2p and O 1s XPS lines at a defect", "defect": "a vacancy of O", "place": "1.4 Å from the electrode's outer plane at interface 2", "stack": "amorphous Al₂O₃ between W(110) electrodes with 6.2 more O per nm²", "series": ["XPS lines: A vacancy of O, in a stack of amorphous Al₂O₃ between W(110) electrodes with 6.2 more O per nm², by its depth", "XPS lines: A vacancy of O at the interface, for amorphous Al₂O₃ between electrodes, by the electrode"], "model": "The clean cell has 259 atoms and an area of 114 Å², with sides of 10.4 and 11.0 Å. It repeats the electrode and the oxide with no vacuum, so it's a shorted capacitor with two interfaces, whose outer planes of metal are 19.1 Å apart. The electrode is 5 atomic planes of bcc W(110). It has r²SCAN's lattice. The oxide has 7 O atoms beyond its formula for each interface. So thin a glass lies partly in layers along the electrodes. The learned potential PET-MAD melted the oxide and cooled it over 19 ps to its bulk's density, with springs that kept the electrode whole and the layers from mixing. r²SCAN took the lowest of 3 such stacks, tried 14 local disturbances on it (none of the last round lowered it by over 0.06 eV), and relaxed its atoms and period. It is one model, and a real interface has many structures. A barrier comes from a straight line through the oxide's inner potentials, extended towards the metal, though in a glass they can bend. ", "method": "XPS binding energies by ΔSCF in VASP 6.6.1, with plane waves to 420 eV and PAW potentials, in the meta-GGA r²SCAN, the meta-GGA LAK and the GGA PBEsol, each self-consistent. A binding energy is the total energy with one core electron taken from one atom, less the ground state's, with the atoms held. The valence electrons relax about the hole. The hole is spherical and has no spin, and the other core electrons are frozen, so there are no multiplets, spin–orbit splittings, satellites or widths. The structures were relaxed beforehand in our DFT code's r²SCAN. The runs have the one k-point (¼, ¼, 0), 0.2 eV of Gaussian smearing and no spin. The electron goes to the Fermi level, so the cell stays neutral. The hole's periodic images are removed by this study's own model of a Gaussian charge between grounded plates, with the oxide's calculated optical permittivity. The metal's electrons screen the hole, partly on its own atom, whose gain is counted in the bands within about 1 eV of the Fermi level. Holes are made only in the metal and within about 5.5 Å of it, since in so small a cell a further one and its images can pull the oxide's conduction band down to the Fermi level. The defect has the lowest form that a search found near its site, from starts that were built by rule or proposed by learned potentials. It's named as it was built, and its bonds show what it became. Only a few of the added and near atoms have a hole. Most near ones were picked for a bond to an added atom or for the largest change of their potential in our DFT code, so they aren't typical. The Fermi level sets its charge. Its own images are removed by that model too, with the static permittivity and a charge that is fitted to the far atoms' levels. The PAW files are Al_GW, O and W_sv_GW. Where mixing didn't settle, a run went on by direct minimisation, and any error from FEXCP is that first try's.", "known_errors": "Against measurements, this study's HSE06 values (r²SCAN's at metals) were off on average by 0.32 eV (28.4%) in 55 shifts of atoms at interfaces or defects (with the right sign in 50 of the 51 of 0.3 eV or more), 0.33 eV (12.1%) in 16 shifts between layers (with the right sign in 16 of the 16 of 0.3 eV or more) and 0.42 eV (42% of a typical shift of 1 eV) in 38 lines counted from another element's or from a metal's Fermi level. Our marks are 25% with nine right signs in ten for each of the first two groups, and 0.5 eV for the third. By those, the first misses. Without GeO₂'s values, whose miss led us to change Ge's PAW file, the first group was 0.29 eV (26.6%) off, and the first misses. 49 more measured values have no calculated one. A measured peak's assignment to a bonding is itself often inferred, and some were measured on another shell, as Ga's and Ge's 3d. Of the shifts in the first two groups, W's 3 were 0.08 eV (22%) off, too small; O's 12 were 0.50 eV (32.1%) off. As a test of the frozen core, HSE06's shifts between gas molecules were set against all-electron ΔSCF in PySCF: W 4f was, in one shift, 0.20 eV (5%) too large; Al 2p was, on average over 2 shifts, 0.15 eV (12%) off; O 1s was, on average over 15 shifts, 0.02 eV (1%) off. The oxide's binding energies include this model's interface dipole, and are probably too high: against 18 measurements, such stacks' barriers for electrons in our DFT code's HSE06 were 0.8 eV off on average (25%) with oxidised interfaces and 1.3 eV (42%) with stoichiometric ones, mostly too low. In r²SCAN, in two stacks on Ru, a 4 × 4 mesh of k-points lowered the metal's line by 0.12 to 0.13 eV, which can be most of a metal atom's shift, and six of the oxide's by up to 0.06 eV (6% of a shift of 1 eV). In four stacks, twice the area moved eight of the oxide's lines by −0.07 to +0.12 eV. It raised most those whose hole draws part of an electron into the oxide, as happens where the barrier is low. ", "conventions": "A shift is positive where the binding energy is higher, and counts from a layer's mean line in the clean stack: W 4f from that of the electrode and Al 2p and O 1s from that of the amorphous Al₂O₃. A mean line is that of the layer's regular inner atoms, with their mean initial state and the mean screening of up to three of them. In the oxide they are those 3 to 5.5 Å from the metal, which screens them more than it would a thick film, and so unevenly that this zero is uncertain by a few tenths of an eV. A shift's initial-state part is that of the core's Kohn–Sham level in the ground state, and its final-state part is the rest, which comes from how the hole is screened. Each binding energy is calculated as a difference from the same line in a gas, and put on an absolute scale by the measured W 4f₇/₂ at 37.92 eV in W(CO)₆ (as given in Chen, Lawrence Berkeley Laboratory preprint LBL-11443, 1980), Al 2p at 79.33 eV in Al(C₅H₇O₂)₃ (as given in Schaaf, Lawrence Berkeley Laboratory preprint LBL-4176, 1975, on an old scale that is probably about 0.2 eV low) and O 1s at 539.9 eV in H₂O (as given in Huang, J. Chem. Theory Comput., 20, 7990, 2024). A shift uses no measured value. Bader charges are our DFT code's, in r²SCAN, without the hole. Atoms keep their numbers in the clean stack. A depth counts from the plane that divides two layers, which an interface's own atoms can lie on either side of. Added atoms follow the last. A change is an atom's binding energy with the defect, less its own in the clean stack. Places in Å count from the defect's centre, with z across the layers.", "mean_lines_of_the_clean_stack": [{"line": "W 4f", "layer": "electrode", "inner_atoms": 16, "of_which_a_hole_counts_in_the_mean": 1, "shift_eV": "the zero", "W 4f₇/₂ binding energy from the Fermi level, eV": {"r²SCAN": 31.12, "LAK": 31.19, "PBEsol": 31.16}, "standard_deviation_of_their_initial_state_shifts_in_PBEsol_eV": 0.02}, {"line": "Al 2p", "layer": "amorphous Al₂O₃", "inner_atoms": 24, "of_which_a_hole_counts_in_the_mean": 3, "shift_eV": "the zero", "Al 2p binding energy from the Fermi level, eV": {"r²SCAN": 75.48, "LAK": 75.54, "PBEsol": 75.42}, "standard_deviation_of_their_initial_state_shifts_in_PBEsol_eV": 0.29, "part of the line that is screening by the other layers, in the continuum model, eV": -0.61}, {"line": "O 1s", "layer": "amorphous Al₂O₃", "inner_atoms": 35, "of_which_a_hole_counts_in_the_mean": 3, "shift_eV": "the zero", "O 1s binding energy from the Fermi level, eV": {"r²SCAN": 532.08, "LAK": 532.12, "PBEsol": 532.11}, "standard_deviation_of_their_initial_state_shifts_in_PBEsol_eV": 0.33, "part of the line that is screening by the other layers, in the continuum model, eV": -0.52}], "the_same_atoms_in_the_clean_stack": [{"atom": "W11", "place": "in the electrode's outer plane at interface 2", "bonds_angstrom": {"O138": 2.03, "O259": 2.145, "W7": 2.599, "W23": 2.664, "W26": 2.749, "W19": 3.05, "W6": 3.19, "W30": 3.225}, "bader_charge": 0.55, "W 4f shift, eV": {"r²SCAN": 0.21, "LAK": 0.19, "PBEsol": 0.2}, "parts_of_PBEsol's_shift_eV": {"initial_state": 0.31, "final_state": -0.11}, "W 4f₇/₂ binding energy from the Fermi level, eV": {"r²SCAN": 31.33, "LAK": 31.39, "PBEsol": 31.36}}, {"atom": "Al213", "place": "2.9 Å into the amorphous Al₂O₃ from the electrode's outer plane at interface 2", "bonds_angstrom": {"O95": 1.819, "O211": 1.835, "O155": 1.878, "O255": 1.922, "O259": 1.958}, "bader_charge": 2.58, "Al 2p shift, eV": {"r²SCAN": -0.31, "LAK": -0.32, "PBEsol": -0.28}, "parts_of_PBEsol's_shift_eV": {"initial_state": -0.06, "final_state": -0.22}, "Al 2p binding energy from the Fermi level, eV": {"r²SCAN": 75.17, "LAK": 75.23, "PBEsol": 75.15}, "its_gain_of_electrons_with_the_hole_in_r²SCAN": 0.04}, {"atom": "O232", "place": "1.3 Å outside the electrode's outer plane at interface 2", "bonds_angstrom": {"Al205": 1.838, "W9": 2.089, "W13": 2.196, "W8": 2.248}, "bader_charge": -1.41, "O 1s shift, eV": {"r²SCAN": -0.71, "LAK": -0.83, "PBEsol": -0.52}, "parts_of_PBEsol's_shift_eV": {"initial_state": 1.02, "final_state": -1.54}, "O 1s binding energy from the Fermi level, eV": {"r²SCAN": 531.37, "LAK": 531.29, "PBEsol": 531.59}}, {"atom": "O155", "place": "3.8 Å into the amorphous Al₂O₃ from the electrode's outer plane at interface 2", "bonds_angstrom": {"Al130": 1.775, "Al217": 1.876, "Al213": 1.878}, "bond_angles_degrees": [111, 117, 127], "bader_charge": -1.72, "O 1s shift, eV": {"r²SCAN": 0.16, "LAK": 0.16, "PBEsol": 0.16}, "parts_of_PBEsol's_shift_eV": {"initial_state": 0.26, "final_state": -0.1}, "O 1s binding energy from the Fermi level, eV": {"r²SCAN": 532.24, "LAK": 532.28, "PBEsol": 532.27}, "its_gain_of_electrons_with_the_hole_in_r²SCAN": 0.0}], "with_the_defect": [{"place": "1.4 Å outside the electrode's outer plane at interface 2", "atoms_with_a_hole": [{"atom": "W11", "which": "2.1 Å from the defect's centre", "place": "in the electrode's outer plane at interface 2", "bonds_angstrom": {"O138": 2.032, "W7": 2.575, "W4": 2.581, "W23": 2.673, "W26": 2.734, "W19": 3.021, "W8": 3.208, "W6": 3.211, "Al213": 3.224, "W30": 3.259}, "bader_charge": 0.21, "W 4f shift, eV": {"r²SCAN": -0.13, "LAK": -0.15, "PBEsol": -0.12}, "parts_of_PBEsol's_shift_eV": {"initial_state": -0.06, "final_state": -0.06}, "W 4f₇/₂ binding energy from the Fermi level, eV": {"r²SCAN": 30.99, "LAK": 31.04, "PBEsol": 31.04}, "change_eV": {"r²SCAN": -0.34, "LAK": -0.35, "PBEsol": -0.32}, "parts_of_PBEsol's_change_eV": {"initial_state": -0.37, "final_state": 0.05}}, {"atom": "Al213", "which": "2.0 Å from the defect's centre", "place": "2.8 Å into the amorphous Al₂O₃ from the electrode's outer plane at interface 2", "bonds_angstrom": {"O95": 1.828, "O211": 1.838, "O255": 1.883, "O155": 1.916, "W11": 3.224}, "bader_charge": 2.45, "Al 2p shift, eV": {"r²SCAN": -0.94, "LAK": -1.0, "PBEsol": -0.81}, "parts_of_PBEsol's_shift_eV": {"initial_state": -0.13, "final_state": -0.68}, "Al 2p binding energy from the Fermi level, eV": {"r²SCAN": 74.54, "LAK": 74.54, "PBEsol": 74.61}, "its_gain_of_electrons_with_the_hole_in_r²SCAN": 0.08, "change_eV": {"r²SCAN": -0.63, "LAK": -0.69, "PBEsol": -0.54}, "parts_of_PBEsol's_change_eV": {"initial_state": -0.07, "final_state": -0.47}}, {"atom": "O232", "which": "3.3 Å from the defect's centre", "place": "1.3 Å outside the electrode's outer plane at interface 2", "bonds_angstrom": {"Al205": 1.839, "W9": 2.096, "W13": 2.193, "W8": 2.208}, "bader_charge": -1.41, "O 1s shift, eV": {"r²SCAN": -0.63, "LAK": -0.74, "PBEsol": -0.45}, "parts_of_PBEsol's_shift_eV": {"initial_state": 1.07, "final_state": -1.52}, "O 1s binding energy from the Fermi level, eV": {"r²SCAN": 531.45, "LAK": 531.37, "PBEsol": 531.66}, "change_eV": {"r²SCAN": 0.08, "LAK": 0.08, "PBEsol": 0.07}, "parts_of_PBEsol's_change_eV": {"initial_state": 0.05, "final_state": 0.02}}, {"atom": "O155", "which": "2.5 Å from the defect's centre", "place": "3.7 Å into the amorphous Al₂O₃ from the electrode's outer plane at interface 2", "bonds_angstrom": {"Al130": 1.778, "Al217": 1.876, "Al213": 1.916}, "bond_angles_degrees": [114, 119, 124], "bader_charge": -1.73, "O 1s shift, eV": {"r²SCAN": -0.05, "LAK": -0.04, "PBEsol": -0.05}, "parts_of_PBEsol's_shift_eV": {"initial_state": 0.23, "final_state": -0.28}, "O 1s binding energy from the Fermi level, eV": {"r²SCAN": 532.03, "LAK": 532.07, "PBEsol": 532.05}, "its_gain_of_electrons_with_the_hole_in_r²SCAN": 0.0, "change_eV": {"r²SCAN": -0.21, "LAK": -0.21, "PBEsol": -0.21}, "parts_of_PBEsol's_change_eV": {"initial_state": -0.03, "final_state": -0.18}}], "near_atoms_angstrom": {"W4": [-1.05, 1.0, 1.27], "Al213": [0.11, 1.42, -1.36], "W11": [1.48, 0.51, 1.41], "W8": [-0.75, -1.79, 1.42], "O155": [-1.1, 0.25, -2.27], "O211": [-1.16, 2.32, -0.38], "O138": [2.62, -0.52, 0.09], "O95": [1.62, 0.68, -2.08], "O253": [-2.88, 0.38, 0.07], "W15": [1.77, -2.29, 1.18], "Al204": [2.43, -0.93, -1.79], "Al130": [-2.78, 0.11, -1.7], "O83": [-0.62, -2.39, -2.2], "O232": [-2.44, -2.29, 0.09], "O254": [2.03, -2.59, -0.98], "Al217": [-0.26, -1.0, -3.4], "W23": [0.4, -0.64, 3.57]}, "PBEsol's initial-state changes of the near atoms' lines, with no hole, eV": {"W4 4f": -0.25, "Al213 2p": -0.07, "W11 4f": -0.37, "W8 4f": -0.25, "O155 1s": -0.03, "O211 1s": 0.04, "O138 1s": 0.04, "O95 1s": 0.02, "O253 1s": -0.02, "W15 4f": -0.01, "Al204 2p": -0.01, "Al130 2p": -0.02, "O83 1s": -0.02, "O232 1s": 0.05, "O254 1s": -0.03, "Al217 2p": 0.0, "W23 4f": -0.06}}], "agreement_of_the_functionals_on_the_changes": {"margin": 0.1, "all methods": {"on_each_atom's_sign": {"agree": 3, "disagree": 0, "too_close_to_tell": 1}, "on_each_pair's_order": {"agree": 6, "disagree": 0}}, "LAK against r²SCAN": {"on_each_atom's_sign": {"agree": 3, "disagree": 0, "too_close_to_tell": 1}, "on_each_pair's_order": {"agree": 6, "disagree": 0}, "mean_difference": -0.0175, "mean_absolute_difference_as_percent_of_the_mean_size": 5.6, "mean_absolute_difference_in_changes_between_atoms_as_percent_of_their_mean_size": 8.4}, "PBEsol against r²SCAN": {"on_each_atom's_sign": {"agree": 3, "disagree": 0, "too_close_to_tell": 1}, "on_each_pair's_order": {"agree": 6, "disagree": 0}, "mean_difference": 0.025, "mean_absolute_difference_as_percent_of_the_mean_size": 9.5, "mean_absolute_difference_in_changes_between_atoms_as_percent_of_their_mean_size": 14.2}}, "median minutes for one hole on 32 CPUs, with each functional starting from the last one's orbitals": {"PBEsol": 10.8, "r²SCAN": 6.5, "LAK": 7.5}, "run_times": ["single points of the ground state in VASP, in PBEsol, then r²SCAN, then LAK, 2 runs (258 to 259 atoms): 1,471 to 1,921 s each on 32 vCPUs (AMD EPYC).", "single points with a core hole in VASP, in PBEsol, then r²SCAN, then LAK, 15 runs (258 to 259 atoms): 983 to 2,330 s each on 32 vCPUs (AMD EPYC, Intel Xeon)."]}